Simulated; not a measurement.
{"material": "amorphous Zn₄₁In₃₂Si₂₇ oxide", "family": "amorphous oxide semiconductors", "design": {"base": "Zn", "second": "Si", "second_percent": 27, "third": "In", "third_percent": 32, "fourth": null, "fourth_percent": 0}, "nominal_atomic_percent": {"In": 13.17, "O": 58.85, "Si": 11.11, "Zn": 16.87}, "method": "One cell of this glass, which learned potentials quenched from the melt and DFT then relaxed. One cell's values scatter about the glass's. Springs kept the hot anions from pairing. So fast a quench leaves more disorder than a real glass has, and the composition may really crystallise or unmix. VASP then calculated the cells in r²SCAN+rVV10 at one k-point, without spin. A cell counts as relaxed if no force is over 0.15 eV/Å. A learned potential proposes how the ions follow a strain or a field, and directions in which it slides are pinned. That can leave one cell's modulus a fifth too high. The moduli are Voigt's averages, an upper bound. Neighbours are counted within 1.32 times the cation's usual distance to its three nearest anions, and their means are over the cations. The mean bond length averages each kind of bond's median. The formation energy is from the elements' crystals and molecules, whose runs had their own cutoff and k-meshes, with no correction. The electrons' responses are plain r²SCAN's. ε∞ is from our DFT code, by perturbation theory on a 3×3×3 mesh, with the cells as VASP had relaxed them. The ions' part of κ is VASP's, with Born charges from a finite field at one k-point. The spectrum is VASP's, of independent electrons on a 3×3×3 mesh, with the empty bands raised by HSE06's shift. Tauc's line is fitted where α is 30,000 to 200,000 per cm, and no gap is given where it ends well below the cells' lowest transitions. The index is at 633 nm, from our DFT code's ε∞, with that spectrum's dispersion.", "check_against_measurements": {"summary": "Against measurements on dense films and bulk glasses of oxides and oxynitrides, this method's mean error, and its root-mean-square error in a change, were: density 1% low and 5% (45 cases); Young's modulus 18% low and 21% (29 cases); index 1% high and 3% (34 cases); dielectric constant κ 3% low and 37% (76 cases); Tauc gap 13% low and 23% (31 cases, and 1 with no value). Over amorphous materials of all sorts, they were 1% high and 2% for 50 bond lengths, and 1% high and 13% for 53 coordination numbers. No formation energy or thermal conductivity was compared. Those cases had ε∞ from VASP's finite field at one k-point, so the index and κ with our DFT code's ε∞ haven't been compared with measurements.", "properties": {"density": {"bar": "met", "least_change_taken_as_resolved": "12%"}, "Young's modulus": {"bar": "missed, with an error in a change of 21% (23% among films), against a bar of 11% and 64% for predicting no change", "least_change_taken_as_resolved": "26%"}, "refractive index": {"bar": "missed, with an error in a change of 4.1% among films, against a bar of 3.5% and 19% for predicting no change", "least_change_taken_as_resolved": "7%"}, "dielectric constant κ": {"bar": "missed, with an error in a change of 37% (45% among films), against a bar of 15% and 90% for predicting no change", "least_change_taken_as_resolved": "57%"}, "mean bond length": {"bar": "missed, with an error in a change of 2.7% among films, against a bar of 2% and 22% for predicting no change", "least_change_taken_as_resolved": "4%"}, "mean coordination number": {"bar": "missed, with an error in a change of 13% (15% among films), against a bar of 10% and 69% for predicting no change", "least_change_taken_as_resolved": "17%"}}}, "atoms_in_the_cell": {"In": 14, "O": 60, "Si": 11, "Zn": 17}, "density_g_per_cm3": 5.205, "youngs_modulus_gpa": 98.249, "mean_coordination": 4.595, "mean_bond_length_angstrom": 1.976, "formation_energy_ev_per_atom": -2.107, "static_dielectric_constant": 11.845, "refractive_index": 1.914, "bulk_modulus_gpa": 104.794, "shear_modulus_gpa": 36.558, "electronic_dielectric_constant": 3.547, "hse06_gap_between_levels_at_gamma_ev": 3.176, "failures": [], "structure_from_the_learned_potential": {"cubic_cell_side_angstrom": 10.855, "positions_angstrom": {"In": [[4.633, 8.439, 9.573], [9.732, 6.238, 2.288], [5.951, 2.915, 3.293], [4.122, 7.413, 3.572], [7.021, 6.598, 4.743], [0.007, 8.754, 7.388], [7.247, 6.134, 8.576], [9.908, 7.114, 9.895], [4.684, 0.848, 9.962], [8.146, 3.538, 6.28], [10.647, 0.402, 4.075], [7.421, 8.969, 0.456], [2.365, 6.339, 0.161], [1.84, 2.477, 8.853]], "O": [[7.548, 2.579, 1.961], [3.866, 2.287, 8.696], [0.742, 6.685, 3.277], [7.747, 5.553, 6.645], [9.087, 2.853, 8.105], [1.458, 10.084, 6.764], [3.063, 10.611, 8.901], [8.865, 6.16, 4.095], [4.39, 9.499, 3.121], [3.853, 2.997, 2.399], [0.372, 3.982, 9.477], [0.802, 10.4, 0.744], [5.919, 4.557, 9.151], [10.158, 4.354, 5.929], [5.875, 4.701, 4.381], [0.08, 7.779, 5.571], [6.604, 10.383, 1.677], [9.143, 10.205, 7.285], [4.159, 0.363, 1.156], [8.117, 8.186, 5.908], [4.432, 4.908, 6.707], [2.421, 8.345, 4.432], [0.167, 9.243, 3.336], [10.51, 6.676, 7.891], [8.077, 7.998, 9.327], [6.028, 2.369, 10.638], [8.431, 10.732, 10.413], [10.845, 9.032, 9.437], [9.062, 7.924, 1.179], [3.969, 6.41, 1.632], [3.357, 5.497, 4.335], [1.53, 3.587, 7.025], [5.241, 7.43, 5.287], [5.603, 7.299, 8.136], [9.456, 2.574, 10.691], [2.557, 5.954, 8.973], [6.448, 2.406, 6.693], [5.951, 7.425, 0.141], [5.925, 10.074, 9.543], [6.223, 6.985, 2.708], [2.983, 8.338, 10.724], [8.855, 5.098, 9.676], [1.255, 3.446, 4.326], [6.105, 4.884, 0.95], [3.911, 3.988, 10.803], [4.21, 2.931, 5.048], [3.585, 8.565, 7.492], [0.445, 1.006, 8.894], [8.177, 2.99, 4.276], [10.035, 1.737, 2.593], [9.761, 4.164, 2.185], [0.388, 6.855, 0.622], [1.932, 0.614, 3.557], [3.863, 10.843, 6.183], [6.67, 10.253, 6.438], [8.788, 10.62, 4.709], [10.785, 1.754, 5.782], [1.966, 2.232, 0.569], [5.409, 0.924, 3.615], [1.848, 4.584, 1.47]], "Si": [[8.182, 9.788, 5.915], [0.51, 3.304, 5.766], [2.963, 10.073, 7.329], [5.2, 10.689, 2.378], [5.591, 6.403, 1.359], [8.9, 2.905, 2.837], [2.962, 3.431, 1.143], [4.41, 4.555, 5.137], [9.605, 3.636, 9.452], [5.552, 3.929, 10.582], [0.854, 8.03, 4.191]], "Zn": [[2.797, 2.264, 4.007], [10.04, 1.161, 7.48], [3.088, 10.179, 4.483], [5.539, 8.672, 6.653], [2.244, 0.453, 1.606], [1.0, 5.285, 8.048], [9.624, 6.303, 5.953], [1.748, 9.599, 10.017], [5.121, 3.363, 7.689], [3.865, 6.441, 7.657], [10.831, 8.804, 1.42], [0.123, 2.965, 1.084], [1.735, 5.058, 3.407], [5.569, 0.975, 5.774], [10.307, 0.155, 10.275], [7.73, 9.912, 8.684], [7.767, 1.526, 0.357]]}}, "structure_relaxed_by_dft": {"cubic_cell_side_angstrom": 10.835, "positions_angstrom": {"In": [[4.632, 8.374, 9.561], [9.664, 6.228, 2.313], [5.963, 2.918, 3.226], [4.082, 7.38, 3.594], [6.963, 6.578, 4.788], [10.799, 8.748, 7.37], [7.247, 6.15, 8.573], [9.924, 7.08, 9.878], [4.667, 0.831, 9.959], [8.133, 3.536, 6.259], [10.644, 0.388, 4.047], [7.427, 8.937, 0.456], [2.395, 6.32, 0.126], [1.856, 2.426, 8.842]], "O": [[7.569, 2.548, 1.936], [3.885, 2.298, 8.712], [0.697, 6.647, 3.294], [7.741, 5.553, 6.643], [9.096, 2.872, 8.079], [1.421, 10.06, 6.727], [3.008, 10.646, 8.881], [8.8, 6.136, 4.116], [4.364, 9.462, 3.155], [3.859, 2.991, 2.39], [0.419, 3.99, 9.462], [0.813, 10.372, 0.734], [5.954, 4.579, 9.185], [10.152, 4.328, 5.893], [5.858, 4.658, 4.391], [10.804, 7.816, 5.536], [6.59, 10.281, 1.719], [9.079, 10.2, 7.256], [4.159, 0.328, 1.161], [7.961, 8.224, 5.895], [4.398, 4.888, 6.708], [2.382, 8.289, 4.472], [0.18, 9.223, 3.295], [10.536, 6.65, 7.864], [8.091, 7.992, 9.321], [6.004, 2.363, 10.648], [8.408, 10.711, 10.398], [10.826, 9.01, 9.416], [9.061, 7.886, 1.169], [3.951, 6.382, 1.641], [3.337, 5.441, 4.327], [1.54, 3.553, 7.012], [5.142, 7.371, 5.352], [5.627, 7.324, 8.096], [9.474, 2.587, 10.662], [2.631, 6.035, 8.903], [6.448, 2.434, 6.726], [5.962, 7.357, 0.147], [5.9, 10.038, 9.525], [6.188, 6.976, 2.748], [3.0, 8.34, 10.74], [8.868, 5.107, 9.661], [1.263, 3.408, 4.304], [6.098, 4.84, 1.031], [3.91, 4.035, 10.789], [4.196, 2.875, 5.076], [3.586, 8.604, 7.483], [0.428, 0.998, 8.876], [8.16, 2.961, 4.262], [10.064, 1.74, 2.573], [9.742, 4.168, 2.19], [0.436, 6.842, 0.617], [1.928, 0.593, 3.549], [3.804, 0.052, 6.17], [6.609, 10.338, 6.37], [8.781, 10.613, 4.669], [10.767, 1.727, 5.761], [2.011, 2.203, 0.522], [5.399, 0.937, 3.59], [1.819, 4.54, 1.457]], "Si": [[8.112, 9.827, 5.875], [0.524, 3.271, 5.749], [2.926, 10.095, 7.313], [5.188, 10.641, 2.393], [5.58, 6.375, 1.393], [8.908, 2.887, 2.83], [2.966, 3.417, 1.128], [4.39, 4.502, 5.144], [9.626, 3.65, 9.424], [5.554, 3.929, 10.597], [0.812, 8.008, 4.186]], "Zn": [[2.807, 2.23, 3.989], [10.011, 1.156, 7.462], [3.054, 10.136, 4.5], [5.58, 8.709, 6.615], [2.244, 0.434, 1.606], [1.085, 5.279, 8.021], [9.624, 6.25, 5.947], [1.753, 9.571, 9.985], [5.132, 3.401, 7.731], [3.881, 6.549, 7.456], [0.041, 8.739, 1.385], [0.155, 3.001, 1.068], [1.707, 5.029, 3.391], [5.479, 1.084, 5.755], [10.292, 0.139, 10.264], [7.702, 9.895, 8.672], [7.783, 1.552, 0.303]]}}, "run_times": ["r²SCAN response to a field in our DFT code, 4 runs (95 to 102 atoms): 23 to 32 s each on one H100."]}